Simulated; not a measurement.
{"formula": "CsRbSnS3", "space_group": "C2/m", "property": "refractive index and optical absorption", "method": {"name": "r²SCAN+rVV10 by independent particles, moved to HSE06's gap, without excitons, local fields, phonons or spin–orbit coupling", "program": "dft", "known_error": "In our tests on 54 crystals with direct gaps over 1.2 eV, it missed the refractive index measured below the gap by 3% on average, while Abbe numbers were about a quarter too high, and absorption near the edge was often only half the measured."}, "notes": ["The onsets share the error of HSE06's gap. In our tests on 150 semiconductors to which it gave 1 to 4 eV, HSE06 missed the measured gap by 0.3 eV on average, and was up to about 1 eV too narrow in ionic ones.", "The remaining notes are on the crystal's structure and ground state.", "The gap in r²SCAN+rVV10 is typically 20 to 30% too narrow, by our tests."], "structure": {"cell": {"a": 14.098, "b": 7.1, "c": 10.108, "beta": 126.68}, "sites": [["Cs", "4i", 0.1918, 0, 0.8173], ["Rb", "4i", 0.4198, 0, 0.6403], ["Sn", "4i", 0.1272, 0, 0.1951], ["S", "4g", 0, 0.2549, 0], ["S", "4i", 0.1223, 0, 0.4219], ["S", "4i", 0.3108, 0, 0.2417]], "relaxed_in": "r²SCAN+rVV10", "starting_structure": "a calculated one, made by putting other elements into a structure from the Materials Project or the Crystallography Open Database and relaxing it with the learned potential PET-OMat"}, "values": {"refractive_index_at_long_wavelengths": 1.97, "electronic_permittivity": 3.89, "refractive_index_at_589_nm": 2.05, "refractive_index_at_589_nm_by_polarisation": {"along b": 1.97, "nearly perpendicular to the bc plane": 2.08, "at 10° from c": 2.09}, "birefringence_at_long_wavelengths": 0.11, "birefringence_at_589_nm": 0.127, "abbe_number": 17, "onset_of_direct_absorption_at_1_per_μm_eV": 3.62, "onset_above_band_gap_eV": 0.14, "onset_of_direct_absorption_at_10_per_μm_eV": 4.03, "direct_absorption_at_589_nm_per_μm": 0, "efficiency_of_an_ideal_solar_cell_0.5_μm_thick_by_direct_absorption_percent": 0.8}, "ground_state": {"method": "r²SCAN+rVV10", "program": "dft", "energy_above_hull_meV_per_atom": 0, "magnetic_order": "none"}, "notes_on_the_results": {"notes": ["Every transition is moved up by 0.68 eV, which makes the least direct gap 3.48 eV, as in HSE06. That is also its band gap.", "The transition across r²SCAN+rVV10's least direct gap, at Γ, is forbidden or nearly so: its Kane energy 2|p|²/m is under 0.01 eV. The first transition at that point whose mean Kane energy is 1 eV or more lies 0.12 eV higher.", "Some polarisation reaches 1 per μm at 3.58 eV, and at 3.76 eV all of them do, a spread of 0.18 eV. The first polarisation lies along b and the last along c, 90° apart.", "Up to 10 eV, the mean ε₂, smoothed by 0.1 eV, has peaks of 3.5 at 5.0 eV, 5.7 at 6.1 eV, 7.7 at 6.9 eV and 6.2 at 7.9 eV."]}, "run_times": {"this_property": ["HSE06 single point with band energies (12 atoms, 30 k-points, bands at 5 k-points): 19 s on 16 vCPUs (AMD EPYC).", "r²SCAN+rVV10 single point with independent-particle optics (12 atoms, 45 k-points, 120 bands, k·p interpolation between the k-points): 2.5 min on 4 vCPUs (Intel Xeon).", "r²SCAN+rVV10 single point with independent-particle optics (12 atoms, 45 k-points, 1 k-point for the optics, 29 empty bands): 73 s on 4 vCPUs (Intel Xeon).", "Together these used 20 vCPU-minutes."]}}